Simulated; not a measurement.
{"formula": "Hf4ZnC2S", "space_group": "P-6m2", "property": "relaxed structure and formation energy", "method": {"name": "r²SCAN", "program": "dft", "known_error": "On alloys and other crystals with few anions or none in our tests, it missed measured formation enthalpies by 0.05 eV per atom and volumes by 1.5% on average. Its competing phases and elements may have used any of our builds. Put on one zero, their energies agreed within 0.13 meV per atom in nine of ten, but about one magnetic run in fifty ended in another state."}, "notes": ["A learned potential took the relaxation's first steps, and DFT finished it. No distortion of lower symmetry was looked for, except any that an order of spins or orbitals brings, so the crystal may be unstable against one.", "The values with spin–orbit coupling rest on a further run, with no atom moved. All the others leave it out.", "The hull is built from a list of measured and predicted phases of these elements, in the same method. Most of those were relaxed by a learned potential and then loosely by DFT, which in a few left the potential's cell as it was.", "In our tests the cohesive energies of 22 transition metals missed by 0.4 eV per atom on average, and a compound carries its elements' errors in proportion.", "The states at the Fermi level are averaged over about 0.1 eV.", "A label such as Hf1 counts that element's sites, in the structure's order.", "Our list of phases has no other structure of this formula, so none was compared."], "values": {"formation_energy_eV_per_atom": -1.047, "energy_above_hull_meV_per_atom": 51, "cohesive_energy_eV_per_atom": 6.69, "band_gap_eV": 0.0, "states_at_fermi_level_per_eV_per_atom": 0.39, "unenhanced_sommerfeld_coefficient_mJ_per_K2_per_mol_of_atoms": 0.91, "density_g_per_cm3": 11.11, "volume_Å3_per_atom": 15.61, "magnetic_order": "none", "formation_energy_with_spin_orbit_eV_per_atom": -1.047, "band_gap_with_spin_orbit_eV": 0.0, "states_at_fermi_level_with_spin_orbit_per_eV_per_atom": 0.38, "dimensions_of_bonding": 3, "is_polar": false, "nearest_neighbours_Å": {"Hf–C": 2.27, "Hf–S": 2.64, "Hf–Zn": 2.96}, "neighbours": {"Hf1": "3 C at 2.27 Å, 3 S at 2.64 Å and 10 Hf (3 at 3.12, 6 at 3.32 and 1 at 3.64 Å) [HfC₃S₃ octahedron, angles 78 to 94°]", "Hf2": "3 C at 2.28 Å, 3 Zn at 2.96 Å and 9 Hf (3 at 3.12 and 6 at 3.32 Å)", "Zn": "6 Hf at 2.96 Å and 6 Zn at 3.32 Å [anticuboctahedron]", "C": "6 Hf (3 at 2.27 and 3 at 2.28 Å)", "S": "6 Hf at 2.64 Å"}, "lowest_mixture_of_other_formulas": [{"formula": "Hf2CS", "space_group": "P6_3/mmc", "share_of_atoms": 0.5, "formation_energy_eV_per_atom": -1.489, "structure_is_from": "the Materials Project"}, {"formula": "Hf3Zn3C", "space_group": "Fd-3m", "share_of_atoms": 0.243, "formation_energy_eV_per_atom": -0.543, "structure_is_from": "the Materials Project"}, {"formula": "Hf6C5", "space_group": "C2/m", "share_of_atoms": 0.153, "formation_energy_eV_per_atom": -1.04, "structure_is_from": "Alexandria"}, {"formula": "Hf3ZnC", "space_group": "Cmcm", "share_of_atoms": 0.104, "formation_energy_eV_per_atom": -0.602, "structure_is_from": "Alexandria"}], "energy_above_that_mixture_meV_per_atom": 51}, "structure": {"cell": {"a": 3.322, "c": 13.066}, "sites": [["Hf", "2g", 0, 0, 0.3608], ["Hf", "2h", "1/3", "2/3", 0.1728], ["Zn", "1a", 0, 0, 0], ["C", "2i", "2/3", "1/3", 0.2672], ["S", "1d", "1/3", "2/3", 0.5]], "relaxed_in": "r²SCAN", "before_relaxation": {"source": "a calculated one from the Open Quantum Materials Database", "space_group": "P-6m2", "cell": {"a": 3.326, "c": 13.133}, "sites": [["Hf", "2g", 0, 0, 0.3609], ["Hf", "2h", "1/3", "2/3", 0.1733], ["Zn", "1a", 0, 0, 0], ["C", "2i", "2/3", "1/3", 0.2666], ["S", "1d", "1/3", "2/3", 0.5]]}}, "notes_on_the_results": {"notes": ["Through its 3 C and 3 S, Hf1 shares a face with 1 Hf, edges with 9 Hf, and corners with 9 Hf (Hf–C/S–Hf 137 to 180°). Through its 3 C, Hf2 shares edges with 3 Hf, and corners with 9 Hf (Hf–C–Hf 93 to 180°). That count leaves out Zn.", "The formation energy is relative to hcp Hf, hcp Zn, graphite and orthorhombic S₈.", "No lower state came from starting with parallel spins."]}, "run_times": {"relaxation_and_ground_state": ["The learned potential PET-MAD, first guess at the structure, which DFT may not use (8 atoms): 12 s on 4 vCPUs (AMD EPYC).", "r²SCAN single point, 5 runs (8 atoms): from 11 s (363 k-points, light settings) to 24 s (900 k-points) on 4 vCPUs (AMD EPYC), summing to 96 s.", "r²SCAN relaxation (8 atoms, 363 k-points, 6 steps): 19 s on 4 vCPUs (AMD EPYC).", "r²SCAN single point with band energies (8 atoms, 432 k-points, bands at 150 k-points): 30 s on 4 vCPUs (AMD EPYC).", "r²SCAN single point with density of states (8 atoms, 243 k-points, 1,944-point k-mesh for the density of states): 19 s on 4 vCPUs (AMD EPYC).", "r²SCAN+SOC single point with density of states (8 atoms, 243 k-points, 1,944-point k-mesh for the density of states): 26 s on 16 vCPUs (AMD EPYC).", "Together these used 19 vCPU-minutes."]}}